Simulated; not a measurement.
{"series": "A film of a polar (Pca2₁) fluorite-type crystal (001), 8 cation planes thick, at the polar bulk's lattice, between Ni-ended NiSi₂(001) electrodes", "what_changes": "the film", "about": "These values are gathered from the members' own records, and the series may have further members that aren't given here. A pair of members is compared in the methods that have both. The methods disagree on it if two put it in opposite orders, each by more than any stated margin, and it's otherwise too close to tell if one is within that margin. Signs are counted likewise. A percentage is null where the mean size is within the margin. Agreement between methods doesn't show that they're right.", "quantities": [{"quantity": "the electron barrier at the top electrode, with the polarisation pointing towards it, with HSE06's band edges, in eV", "methods_and_checks": ["Each is a shorted, periodic stack at 0 K, relaxed in r²SCAN+rVV10 in VASP from one domain, with interfaces that the learned potential PET-MAD proposed. The other methods are single points on that structure. The electrodes are strained onto the film, by amounts and in cells that can differ between members. An alloy is one ordered arrangement. A stack with an electrode of pure Fe, Co or Ni has collinear spin, and any other has no spin, even if it's magnetic. A barrier is the distance from the Fermi level to the film's band edge, extrapolated to its outermost cations along the straight line of the electrostatic potential at its middle's atoms, whose slope is the field. In a polar (001) fluorite that line is fitted with a tail from each face, which falls to 31% a plane, so its field is the one that the middle would have without the faces' distortions. The values with HSE06's edges are r²SCAN+rVV10's, moved by HSE06's shift of the edge in the film's bulk, so for one bulk their changes are r²SCAN+rVV10's own. These ideal interfaces miss our marks against measured ones, which are rough, oxidised and full of defects. Our 52 barriers with HSE06's edges are a mean of 0.6 eV (28%) off, counting three that we couldn't calculate as wholly wrong, and their changes between electrodes 0.47 eV (94%), with 71% of signs right. In GaN the Fermi level always came out too near the valence band, by up to 1.2 eV. In our own tests, HSE06 in the whole stack differed from its edges alone by a mean of 0.15 eV, and by up to 0.7 (25%). An electrode twice as thick moved two stacks' barriers by up to 0.07 eV (3%), and Quantum ESPRESSO matched VASP's PBEsol barriers to a mean of 0.01 eV (under 1%). Faces of nearly the same energy can have very different barriers, and the search can miss a lower one. Between HfO₂, Hf₀.₅Zr₀.₅O₂ and ZrO₂ on one electrode, beyond the usual shift between those films, 30% of the barriers differed by over 0.25 eV (14% of their mean), and the worst by 2.5 eV, which can reverse the change on switching. So such a difference may come from the face that was found, and not from the film or electrode."], "members": [{"member": "HfO₂", "note": "Its cell has 26 Å², with an electrode strained by up to 7%.", "HSE06's edges on r²SCAN+rVV10's line-up": 3.64}, {"member": "ZrO₂", "note": "Its cell has 27 Å², with an electrode strained by up to 6%. It has doubts on the k-mesh.", "HSE06's edges on r²SCAN+rVV10's line-up": 3.21}]}, {"quantity": "the electron barrier at the top electrode, with the polarisation pointing towards it, in eV", "methods_and_checks": ["Each is a shorted, periodic stack at 0 K, relaxed in r²SCAN+rVV10 in VASP from one domain, with interfaces that the learned potential PET-MAD proposed. The other methods are single points on that structure. The electrodes are strained onto the film, by amounts and in cells that can differ between members. An alloy is one ordered arrangement. A stack with an electrode of pure Fe, Co or Ni has collinear spin, and any other has no spin, even if it's magnetic. A barrier is the distance from the Fermi level to the film's band edge, extrapolated to its outermost cations along the straight line of the electrostatic potential at its middle's atoms, whose slope is the field. In a polar (001) fluorite that line is fitted with a tail from each face, which falls to 31% a plane, so its field is the one that the middle would have without the faces' distortions. These ideal interfaces miss our marks against measured ones, which are rough, oxidised and full of defects. Our 52 barriers with HSE06's edges are a mean of 0.6 eV (28%) off, counting three that we couldn't calculate as wholly wrong, and their changes between electrodes 0.47 eV (94%), with 71% of signs right. In GaN the Fermi level always came out too near the valence band, by up to 1.2 eV. In our own tests, HSE06 in the whole stack differed from its edges alone by a mean of 0.15 eV, and by up to 0.7 (25%). An electrode twice as thick moved two stacks' barriers by up to 0.07 eV (3%), and Quantum ESPRESSO matched VASP's PBEsol barriers to a mean of 0.01 eV (under 1%). Faces of nearly the same energy can have very different barriers, and the search can miss a lower one. Between HfO₂, Hf₀.₅Zr₀.₅O₂ and ZrO₂ on one electrode, beyond the usual shift between those films, 30% of the barriers differed by over 0.25 eV (14% of their mean), and the worst by 2.5 eV, which can reverse the change on switching. So such a difference may come from the face that was found, and not from the film or electrode."], "members": [{"member": "HfO₂", "note": "Its cell has 26 Å², with an electrode strained by up to 7%.", "r²SCAN+rVV10": 3.22, "PBEsol": 2.87, "LDA": 2.78, "RPBE": 3.01}, {"member": "ZrO₂", "note": "Its cell has 27 Å², with an electrode strained by up to 6%. It has doubts on the k-mesh.", "r²SCAN+rVV10": 2.8, "PBEsol": 2.48, "LDA": 2.44, "RPBE": 2.52}], "agreement": {"margin": 0.05, "all methods": {"on_each_member's_sign": {"agree": 2, "disagree": 0}, "on_each_pair's_order": {"agree": 1, "disagree": 0}}, "PBEsol against r²SCAN+rVV10": {"on_each_member's_sign": {"agree": 2, "disagree": 0}, "on_each_pair's_order": {"agree": 1, "disagree": 0}, "mean_difference": -0.335, "mean_absolute_difference_as_percent_of_the_mean_size": 11.1, "mean_absolute_difference_in_changes_between_members_as_percent_of_their_mean_size": 7.1}, "LDA against r²SCAN+rVV10": {"on_each_member's_sign": {"agree": 2, "disagree": 0}, "on_each_pair's_order": {"agree": 1, "disagree": 0}, "mean_difference": -0.4, "mean_absolute_difference_as_percent_of_the_mean_size": 13.3, "mean_absolute_difference_in_changes_between_members_as_percent_of_their_mean_size": 19.0}, "RPBE against r²SCAN+rVV10": {"on_each_member's_sign": {"agree": 2, "disagree": 0}, "on_each_pair's_order": {"agree": 1, "disagree": 0}, "mean_difference": -0.245, "mean_absolute_difference_as_percent_of_the_mean_size": 8.1, "mean_absolute_difference_in_changes_between_members_as_percent_of_their_mean_size": 16.7}}}, {"quantity": "the electron barrier at the top electrode, with the polarisation pointing away from it, with HSE06's band edges, in eV", "methods_and_checks": ["Each is a shorted, periodic stack at 0 K, relaxed in r²SCAN+rVV10 in VASP from one domain, with interfaces that the learned potential PET-MAD proposed. The other methods are single points on that structure. The electrodes are strained onto the film, by amounts and in cells that can differ between members. An alloy is one ordered arrangement. A stack with an electrode of pure Fe, Co or Ni has collinear spin, and any other has no spin, even if it's magnetic. A barrier is the distance from the Fermi level to the film's band edge, extrapolated to its outermost cations along the straight line of the electrostatic potential at its middle's atoms, whose slope is the field. In a polar (001) fluorite that line is fitted with a tail from each face, which falls to 31% a plane, so its field is the one that the middle would have without the faces' distortions. The values with HSE06's edges are r²SCAN+rVV10's, moved by HSE06's shift of the edge in the film's bulk, so for one bulk their changes are r²SCAN+rVV10's own. These ideal interfaces miss our marks against measured ones, which are rough, oxidised and full of defects. Our 52 barriers with HSE06's edges are a mean of 0.6 eV (28%) off, counting three that we couldn't calculate as wholly wrong, and their changes between electrodes 0.47 eV (94%), with 71% of signs right. In GaN the Fermi level always came out too near the valence band, by up to 1.2 eV. In our own tests, HSE06 in the whole stack differed from its edges alone by a mean of 0.15 eV, and by up to 0.7 (25%). An electrode twice as thick moved two stacks' barriers by up to 0.07 eV (3%), and Quantum ESPRESSO matched VASP's PBEsol barriers to a mean of 0.01 eV (under 1%). Faces of nearly the same energy can have very different barriers, and the search can miss a lower one. Between HfO₂, Hf₀.₅Zr₀.₅O₂ and ZrO₂ on one electrode, beyond the usual shift between those films, 30% of the barriers differed by over 0.25 eV (14% of their mean), and the worst by 2.5 eV, which can reverse the change on switching. So such a difference may come from the face that was found, and not from the film or electrode."], "members": [{"member": "HfO₂", "note": "Its cell has 26 Å², with an electrode strained by up to 7%.", "HSE06's edges on r²SCAN+rVV10's line-up": 3.16}, {"member": "ZrO₂", "note": "Its cell has 27 Å², with an electrode strained by up to 6%. It has doubts on the k-mesh.", "HSE06's edges on r²SCAN+rVV10's line-up": 2.64}]}, {"quantity": "the electron barrier at the top electrode, with the polarisation pointing away from it, in eV", "methods_and_checks": ["Each is a shorted, periodic stack at 0 K, relaxed in r²SCAN+rVV10 in VASP from one domain, with interfaces that the learned potential PET-MAD proposed. The other methods are single points on that structure. The electrodes are strained onto the film, by amounts and in cells that can differ between members. An alloy is one ordered arrangement. A stack with an electrode of pure Fe, Co or Ni has collinear spin, and any other has no spin, even if it's magnetic. A barrier is the distance from the Fermi level to the film's band edge, extrapolated to its outermost cations along the straight line of the electrostatic potential at its middle's atoms, whose slope is the field. In a polar (001) fluorite that line is fitted with a tail from each face, which falls to 31% a plane, so its field is the one that the middle would have without the faces' distortions. These ideal interfaces miss our marks against measured ones, which are rough, oxidised and full of defects. Our 52 barriers with HSE06's edges are a mean of 0.6 eV (28%) off, counting three that we couldn't calculate as wholly wrong, and their changes between electrodes 0.47 eV (94%), with 71% of signs right. In GaN the Fermi level always came out too near the valence band, by up to 1.2 eV. In our own tests, HSE06 in the whole stack differed from its edges alone by a mean of 0.15 eV, and by up to 0.7 (25%). An electrode twice as thick moved two stacks' barriers by up to 0.07 eV (3%), and Quantum ESPRESSO matched VASP's PBEsol barriers to a mean of 0.01 eV (under 1%). Faces of nearly the same energy can have very different barriers, and the search can miss a lower one. Between HfO₂, Hf₀.₅Zr₀.₅O₂ and ZrO₂ on one electrode, beyond the usual shift between those films, 30% of the barriers differed by over 0.25 eV (14% of their mean), and the worst by 2.5 eV, which can reverse the change on switching. So such a difference may come from the face that was found, and not from the film or electrode."], "members": [{"member": "HfO₂", "note": "Its cell has 26 Å², with an electrode strained by up to 7%.", "r²SCAN+rVV10": 2.73, "PBEsol": 2.37, "LDA": 2.28, "RPBE": 2.49}, {"member": "ZrO₂", "note": "Its cell has 27 Å², with an electrode strained by up to 6%. It has doubts on the k-mesh.", "r²SCAN+rVV10": 2.23, "PBEsol": 1.9, "LDA": 1.86, "RPBE": 1.95}], "agreement": {"margin": 0.05, "all methods": {"on_each_member's_sign": {"agree": 2, "disagree": 0}, "on_each_pair's_order": {"agree": 1, "disagree": 0}}, "PBEsol against r²SCAN+rVV10": {"on_each_member's_sign": {"agree": 2, "disagree": 0}, "on_each_pair's_order": {"agree": 1, "disagree": 0}, "mean_difference": -0.345, "mean_absolute_difference_as_percent_of_the_mean_size": 13.9, "mean_absolute_difference_in_changes_between_members_as_percent_of_their_mean_size": 6.0}, "LDA against r²SCAN+rVV10": {"on_each_member's_sign": {"agree": 2, "disagree": 0}, "on_each_pair's_order": {"agree": 1, "disagree": 0}, "mean_difference": -0.41, "mean_absolute_difference_as_percent_of_the_mean_size": 16.5, "mean_absolute_difference_in_changes_between_members_as_percent_of_their_mean_size": 16.0}, "RPBE against r²SCAN+rVV10": {"on_each_member's_sign": {"agree": 2, "disagree": 0}, "on_each_pair's_order": {"agree": 1, "disagree": 0}, "mean_difference": -0.26, "mean_absolute_difference_as_percent_of_the_mean_size": 10.5, "mean_absolute_difference_in_changes_between_members_as_percent_of_their_mean_size": 8.0}}}, {"quantity": "the upward polarisation in the film's middle, as a share of the bulk's at the same strain, after relaxing from the upward state", "methods_and_checks": ["Each is a shorted, periodic stack at 0 K, relaxed in r²SCAN+rVV10 in VASP from one domain, with interfaces that the learned potential PET-MAD proposed. The other methods are single points on that structure. The electrodes are strained onto the film, by amounts and in cells that can differ between members. An alloy is one ordered arrangement. A stack with an electrode of pure Fe, Co or Ni has collinear spin, and any other has no spin, even if it's magnetic. The barriers' changes on switching also miss our mark. Eight are a mean of 0.7 eV (130%) from measured ones, which is worse than guessing no change. SrRuO₃'s screening length on BaTiO₃ is 2.1 and 3.4 times two measured ones. An electrode twice as thick moved two stacks' changes by 0.05 eV (14 and 10%). Faces of nearly the same energy can have very different barriers, and the search can miss a lower one. Between HfO₂, Hf₀.₅Zr₀.₅O₂ and ZrO₂ on one electrode, beyond the usual shift between those films, 30% of the barriers differed by over 0.25 eV (14% of their mean), and the worst by 2.5 eV, which can reverse the change on switching. So such a difference may come from the face that was found, and not from the film or electrode."], "members": [{"member": "HfO₂", "note": "Its cell has 26 Å², with an electrode strained by up to 7%.", "r²SCAN+rVV10": 1.07}, {"member": "ZrO₂", "note": "Its cell has 27 Å², with an electrode strained by up to 6%. It has doubts on the k-mesh.", "r²SCAN+rVV10": 1.1}]}, {"quantity": "the top electrode's electron barrier with the polarisation pointing away from it, less that with it pointing towards it, in eV", "methods_and_checks": ["Each is a shorted, periodic stack at 0 K, relaxed in r²SCAN+rVV10 in VASP from one domain, with interfaces that the learned potential PET-MAD proposed. The other methods are single points on that structure. The electrodes are strained onto the film, by amounts and in cells that can differ between members. An alloy is one ordered arrangement. A stack with an electrode of pure Fe, Co or Ni has collinear spin, and any other has no spin, even if it's magnetic. A barrier is the distance from the Fermi level to the film's band edge, extrapolated to its outermost cations along the straight line of the electrostatic potential at its middle's atoms, whose slope is the field. In a polar (001) fluorite that line is fitted with a tail from each face, which falls to 31% a plane, so its field is the one that the middle would have without the faces' distortions. A cubic electrode on a perovskite starts from one registry in both polarities, and otherwise each polarity has its own lowest interfaces. A change in their bonding can outweigh the imperfect screening, and reverse the sign. The barriers' changes on switching also miss our mark. Eight are a mean of 0.7 eV (130%) from measured ones, which is worse than guessing no change. SrRuO₃'s screening length on BaTiO₃ is 2.1 and 3.4 times two measured ones. An electrode twice as thick moved two stacks' changes by 0.05 eV (14 and 10%). Faces of nearly the same energy can have very different barriers, and the search can miss a lower one. Between HfO₂, Hf₀.₅Zr₀.₅O₂ and ZrO₂ on one electrode, beyond the usual shift between those films, 30% of the barriers differed by over 0.25 eV (14% of their mean), and the worst by 2.5 eV, which can reverse the change on switching. So such a difference may come from the face that was found, and not from the film or electrode."], "members": [{"member": "HfO₂", "note": "Its cell has 26 Å², with an electrode strained by up to 7%.", "r²SCAN+rVV10": -0.49, "PBEsol": -0.5, "LDA": -0.5, "RPBE": -0.51}, {"member": "ZrO₂", "note": "Its cell has 27 Å², with an electrode strained by up to 6%. It has doubts on the k-mesh.", "r²SCAN+rVV10": -0.56, "PBEsol": -0.58, "LDA": -0.58, "RPBE": -0.57}], "agreement": {"margin": 0.05, "all methods": {"on_each_member's_sign": {"agree": 2, "disagree": 0}, "on_each_pair's_order": {"agree": 1, "disagree": 0}}, "PBEsol against r²SCAN+rVV10": {"on_each_member's_sign": {"agree": 2, "disagree": 0}, "on_each_pair's_order": {"agree": 1, "disagree": 0}, "mean_difference": -0.015, "mean_absolute_difference_as_percent_of_the_mean_size": 2.9, "mean_absolute_difference_in_changes_between_members_as_percent_of_their_mean_size": 14.3}, "LDA against r²SCAN+rVV10": {"on_each_member's_sign": {"agree": 2, "disagree": 0}, "on_each_pair's_order": {"agree": 1, "disagree": 0}, "mean_difference": -0.015, "mean_absolute_difference_as_percent_of_the_mean_size": 2.9, "mean_absolute_difference_in_changes_between_members_as_percent_of_their_mean_size": 14.3}, "RPBE against r²SCAN+rVV10": {"on_each_member's_sign": {"agree": 2, "disagree": 0}, "on_each_pair's_order": {"agree": 1, "disagree": 0}, "mean_difference": -0.015, "mean_absolute_difference_as_percent_of_the_mean_size": 2.9, "mean_absolute_difference_in_changes_between_members_as_percent_of_their_mean_size": 14.3}}}, {"quantity": "the top electrode's effective screening length, in Å", "methods_and_checks": ["Each is a shorted, periodic stack at 0 K, relaxed in r²SCAN+rVV10 in VASP from one domain, with interfaces that the learned potential PET-MAD proposed. The other methods are single points on that structure. The electrodes are strained onto the film, by amounts and in cells that can differ between members. An alloy is one ordered arrangement. A stack with an electrode of pure Fe, Co or Ni has collinear spin, and any other has no spin, even if it's magnetic. A barrier is the distance from the Fermi level to the film's band edge, extrapolated to its outermost cations along the straight line of the electrostatic potential at its middle's atoms, whose slope is the field. In a polar (001) fluorite that line is fitted with a tail from each face, which falls to 31% a plane, so its field is the one that the middle would have without the faces' distortions. The effective screening length is ε₀ times the barrier's change on switching, over the displacement field's. A cubic electrode on a perovskite starts from one registry in both polarities, and otherwise each polarity has its own lowest interfaces. A change in their bonding can outweigh the imperfect screening, and reverse the sign. The barriers' changes on switching also miss our mark. Eight are a mean of 0.7 eV (130%) from measured ones, which is worse than guessing no change. SrRuO₃'s screening length on BaTiO₃ is 2.1 and 3.4 times two measured ones. An electrode twice as thick moved two stacks' changes by 0.05 eV (14 and 10%). Faces of nearly the same energy can have very different barriers, and the search can miss a lower one. Between HfO₂, Hf₀.₅Zr₀.₅O₂ and ZrO₂ on one electrode, beyond the usual shift between those films, 30% of the barriers differed by over 0.25 eV (14% of their mean), and the worst by 2.5 eV, which can reverse the change on switching. So such a difference may come from the face that was found, and not from the film or electrode."], "members": [{"member": "HfO₂", "note": "Its cell has 26 Å², with an electrode strained by up to 7%.", "r²SCAN+rVV10": -0.036}, {"member": "ZrO₂", "note": "Its cell has 27 Å², with an electrode strained by up to 6%. It has doubts on the k-mesh.", "r²SCAN+rVV10": -0.041}]}, {"quantity": "the field along the polarisation, in MV/cm", "methods_and_checks": ["Each is a shorted, periodic stack at 0 K, relaxed in r²SCAN+rVV10 in VASP from one domain, with interfaces that the learned potential PET-MAD proposed. The other methods are single points on that structure. The electrodes are strained onto the film, by amounts and in cells that can differ between members. An alloy is one ordered arrangement. A stack with an electrode of pure Fe, Co or Ni has collinear spin, and any other has no spin, even if it's magnetic. A barrier is the distance from the Fermi level to the film's band edge, extrapolated to its outermost cations along the straight line of the electrostatic potential at its middle's atoms, whose slope is the field. In a polar (001) fluorite that line is fitted with a tail from each face, which falls to 31% a plane, so its field is the one that the middle would have without the faces' distortions. A cubic electrode on a perovskite starts from one registry in both polarities, and otherwise each polarity has its own lowest interfaces. A change in their bonding can outweigh the imperfect screening, and reverse the sign. The barriers' changes on switching also miss our mark. Eight are a mean of 0.7 eV (130%) from measured ones, which is worse than guessing no change. SrRuO₃'s screening length on BaTiO₃ is 2.1 and 3.4 times two measured ones. An electrode twice as thick moved two stacks' changes by 0.05 eV (14 and 10%). Faces of nearly the same energy can have very different barriers, and the search can miss a lower one. Between HfO₂, Hf₀.₅Zr₀.₅O₂ and ZrO₂ on one electrode, beyond the usual shift between those films, 30% of the barriers differed by over 0.25 eV (14% of their mean), and the worst by 2.5 eV, which can reverse the change on switching. So such a difference may come from the face that was found, and not from the film or electrode."], "members": [{"member": "HfO₂", "note": "Its cell has 26 Å², with an electrode strained by up to 7%.", "r²SCAN+rVV10": 2.8, "PBEsol": 2.89, "LDA": 2.86, "RPBE": 2.94}, {"member": "ZrO₂", "note": "Its cell has 27 Å², with an electrode strained by up to 6%. It has doubts on the k-mesh.", "r²SCAN+rVV10": 3.2, "PBEsol": 3.3, "LDA": 3.31, "RPBE": 3.28}], "agreement": {"margin": 0.3, "all methods": {"on_each_member's_sign": {"agree": 2, "disagree": 0}, "on_each_pair's_order": {"agree": 1, "disagree": 0}}, "PBEsol against r²SCAN+rVV10": {"on_each_member's_sign": {"agree": 2, "disagree": 0}, "on_each_pair's_order": {"agree": 1, "disagree": 0}, "mean_difference": 0.095, "mean_absolute_difference_as_percent_of_the_mean_size": 3.2, "mean_absolute_difference_in_changes_between_members_as_percent_of_their_mean_size": 2.5}, "LDA against r²SCAN+rVV10": {"on_each_member's_sign": {"agree": 2, "disagree": 0}, "on_each_pair's_order": {"agree": 1, "disagree": 0}, "mean_difference": 0.085, "mean_absolute_difference_as_percent_of_the_mean_size": 2.8, "mean_absolute_difference_in_changes_between_members_as_percent_of_their_mean_size": 12.5}, "RPBE against r²SCAN+rVV10": {"on_each_member's_sign": {"agree": 2, "disagree": 0}, "on_each_pair's_order": {"agree": 1, "disagree": 0}, "mean_difference": 0.11, "mean_absolute_difference_as_percent_of_the_mean_size": 3.7, "mean_absolute_difference_in_changes_between_members_as_percent_of_their_mean_size": 15.0}}}, {"quantity": "the electron barrier with the polarisation pointing away from the electrode, where HSE06 was also run in the whole stack, in eV", "methods_and_checks": ["Each is a shorted, periodic stack at 0 K, relaxed in r²SCAN+rVV10 in VASP from one domain, with interfaces that the learned potential PET-MAD proposed. The other methods are single points on that structure. The electrodes are strained onto the film, by amounts and in cells that can differ between members. An alloy is one ordered arrangement. A stack with an electrode of pure Fe, Co or Ni has collinear spin, and any other has no spin, even if it's magnetic. A barrier is the distance from the Fermi level to the film's band edge, extrapolated to its outermost cations along the straight line of the electrostatic potential at its middle's atoms, whose slope is the field. In a polar (001) fluorite that line is fitted with a tail from each face, which falls to 31% a plane, so its field is the one that the middle would have without the faces' distortions. The values with HSE06's edges are r²SCAN+rVV10's, moved by HSE06's shift of the edge in the film's bulk, so for one bulk their changes are r²SCAN+rVV10's own. These ideal interfaces miss our marks against measured ones, which are rough, oxidised and full of defects. Our 52 barriers with HSE06's edges are a mean of 0.6 eV (28%) off, counting three that we couldn't calculate as wholly wrong, and their changes between electrodes 0.47 eV (94%), with 71% of signs right. In GaN the Fermi level always came out too near the valence band, by up to 1.2 eV. In our own tests, HSE06 in the whole stack differed from its edges alone by a mean of 0.15 eV, and by up to 0.7 (25%). An electrode twice as thick moved two stacks' barriers by up to 0.07 eV (3%), and Quantum ESPRESSO matched VASP's PBEsol barriers to a mean of 0.01 eV (under 1%). Faces of nearly the same energy can have very different barriers, and the search can miss a lower one. Between HfO₂, Hf₀.₅Zr₀.₅O₂ and ZrO₂ on one electrode, beyond the usual shift between those films, 30% of the barriers differed by over 0.25 eV (14% of their mean), and the worst by 2.5 eV, which can reverse the change on switching. So such a difference may come from the face that was found, and not from the film or electrode."], "members": [{"member": "HfO₂", "note": "Its cell has 26 Å², with an electrode strained by up to 7%. It has doubts on the k-mesh.", "HSE06's edges on r²SCAN+rVV10's line-up": 3.16, "HSE06 in the whole stack": 3.45}, {"member": "ZrO₂", "note": "Its cell has 27 Å², with an electrode strained by up to 6%. It has doubts on the k-mesh.", "HSE06's edges on r²SCAN+rVV10's line-up": 2.64, "HSE06 in the whole stack": 2.93}], "agreement": {"margin": 0.05, "HSE06 in the whole stack against HSE06's edges on r²SCAN+rVV10's line-up": {"on_each_member's_sign": {"agree": 2, "disagree": 0}, "on_each_pair's_order": {"agree": 1, "disagree": 0}, "mean_difference": 0.29, "mean_absolute_difference_as_percent_of_the_mean_size": 10.0, "mean_absolute_difference_in_changes_between_members_as_percent_of_their_mean_size": 0.0}}}, {"quantity": "the electron barrier with the polarisation pointing towards the electrode, where HSE06 was also run in the whole stack, in eV", "methods_and_checks": ["Each is a shorted, periodic stack at 0 K, relaxed in r²SCAN+rVV10 in VASP from one domain, with interfaces that the learned potential PET-MAD proposed. The other methods are single points on that structure. The electrodes are strained onto the film, by amounts and in cells that can differ between members. An alloy is one ordered arrangement. A stack with an electrode of pure Fe, Co or Ni has collinear spin, and any other has no spin, even if it's magnetic. A barrier is the distance from the Fermi level to the film's band edge, extrapolated to its outermost cations along the straight line of the electrostatic potential at its middle's atoms, whose slope is the field. In a polar (001) fluorite that line is fitted with a tail from each face, which falls to 31% a plane, so its field is the one that the middle would have without the faces' distortions. The values with HSE06's edges are r²SCAN+rVV10's, moved by HSE06's shift of the edge in the film's bulk, so for one bulk their changes are r²SCAN+rVV10's own. These ideal interfaces miss our marks against measured ones, which are rough, oxidised and full of defects. Our 52 barriers with HSE06's edges are a mean of 0.6 eV (28%) off, counting three that we couldn't calculate as wholly wrong, and their changes between electrodes 0.47 eV (94%), with 71% of signs right. In GaN the Fermi level always came out too near the valence band, by up to 1.2 eV. In our own tests, HSE06 in the whole stack differed from its edges alone by a mean of 0.15 eV, and by up to 0.7 (25%). An electrode twice as thick moved two stacks' barriers by up to 0.07 eV (3%), and Quantum ESPRESSO matched VASP's PBEsol barriers to a mean of 0.01 eV (under 1%). Faces of nearly the same energy can have very different barriers, and the search can miss a lower one. Between HfO₂, Hf₀.₅Zr₀.₅O₂ and ZrO₂ on one electrode, beyond the usual shift between those films, 30% of the barriers differed by over 0.25 eV (14% of their mean), and the worst by 2.5 eV, which can reverse the change on switching. So such a difference may come from the face that was found, and not from the film or electrode."], "members": [{"member": "HfO₂", "note": "Its cell has 26 Å², with an electrode strained by up to 7%. It has doubts on the k-mesh.", "HSE06's edges on r²SCAN+rVV10's line-up": 3.64, "HSE06 in the whole stack": 3.7}, {"member": "ZrO₂", "note": "Its cell has 27 Å², with an electrode strained by up to 6%. It has doubts on the k-mesh.", "HSE06's edges on r²SCAN+rVV10's line-up": 3.21, "HSE06 in the whole stack": 3.28}], "agreement": {"margin": 0.05, "HSE06 in the whole stack against HSE06's edges on r²SCAN+rVV10's line-up": {"on_each_member's_sign": {"agree": 2, "disagree": 0}, "on_each_pair's_order": {"agree": 1, "disagree": 0}, "mean_difference": 0.065, "mean_absolute_difference_as_percent_of_the_mean_size": 1.9, "mean_absolute_difference_in_changes_between_members_as_percent_of_their_mean_size": 2.3}}}]}